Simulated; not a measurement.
{"formula": "ScHf2AuN", "space_group": "P4/mmm", "property": "Mössbauer parameters", "of": {"nucleus": "197Au"}, "method": {"name": "r²SCAN", "program": "dft", "known_error": "Those of linear gold(I) were 11 to 38% too small, and those of square-planar gold(III) up to 1.9 mm/s off, most of all where the measured one is near zero."}, "notes": ["Spin–orbit coupling is left out, which can move the gradients at and beside Hf and Au. In our tests it moved some heavy elements' by next to nothing, and Bi's in Bi₂Se₃ by over half.", "The line was fitted to shifts from −1.47 to +2.45 mm/s, so one outside that range may be further off."], "values": {"sites": {"Au": {"isomer_shift_mm_per_s": null, "quadrupole_splitting_mm_per_s": -0.25, "Vzz_1e21_V_per_m2": -2.4, "asymmetry": 0, "Vzz_axis": "along c"}}}, "structure": {"cell": {"a": 4.381, "c": 4.363}, "sites": [["Sc", "1a", 0, 0, 0], ["Hf", "2e", 0, 0.5, 0.5], ["Au", "1c", 0.5, 0.5, 0], ["N", "1b", 0, 0, 0.5]], "relaxed_in": "r²SCAN", "starting_structure": "a calculated one from the Alexandria database"}, "ground_state": {"method": "r²SCAN", "program": "dft", "energy_above_hull_meV_per_atom": 54, "magnetic_order": "none"}, "notes_on_the_results": {"notes": ["The parameters are for atoms at rest. Velocities are for the γ ray of 77.3 keV. The splitting has the sign of eQVzz, for the ground level's tabulated quadrupole moment Q of +547 mb (Stone, IAEA, INDC(NDS)-0833, 2021).", "At Au the isomer shift comes out as +3.88 mm/s.", "By Löwdin's projections in the DFT code, Au's d orbitals hold 9.47 electrons, and dxy + dx²−y² − (dxz + dyz)/2 − dz² is +0.01, with z along the axis of Vzz. These counts move charge from anions to cations, so they compare only between sites with like neighbours, and to about 0.03 electron. A positive imbalance makes Vzz more positive, but uneven p orbitals, which aren't counted, often outweigh it.", "The isomer shift is against a source in Pt, from the density at the nucleus by a straight line that is fitted to the measured shifts of 12 sites. It misses those by nearly a fifth of their range, so the shift isn't given as a value."]}, "run_times": {"this_property": ["r²SCAN single point with electric field gradients (5 atoms, 4,394 k-points): 49 s on 4 vCPUs (Intel Xeon).", "r²SCAN single point with electric field gradients on a coarser k-mesh as a check (5 atoms, 2,178 k-points): 51 s on 4 vCPUs (Intel Xeon).", "r²SCAN single point (5 atoms, 1,008 k-points): 15 s on 4 vCPUs (AMD EPYC).", "Together these used 7.7 vCPU-minutes."]}}